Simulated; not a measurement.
{"formula": "Co3O2F4", "space_group": "P2_1/c", "property": "magnetic ordering temperature, exchange couplings and magnons", "method": {"name": "r²SCAN+U (U = 2.3 eV on Co) fit to collinear orders' energies, with a classical Monte Carlo", "program": "The DFT code and UppASD 6.0.2", "known_error": "On oxides and fluorides with a U it was mostly too low, and came within a quarter of the measured ordering temperature for 7 of 9 in our first test but only 1 of 11 in a second, where it gave 0.1 to 2 times the measured one, and it was far too high for a ferromagnetic iodide."}, "notes": ["These values belong to the calculated collinear order, which may well not be the real one, and another order would have others.", "The couplings are from the energies of collinear orders, with the relaxed crystal held. 24 runs were made, in cells of up to 36 atoms. The k-meshes have 24 to 48 points.", "The magnons are from linear spin-wave theory without anisotropy.", "The Curie–Weiss temperature is much rougher than an ordering temperature, and can have the wrong sign where couplings compete.", "A coupling's neighbours are the number of such pairs that an atom of its first site has, on average.", "With a U the couplings and magnons may still be too strong. Classical spins order too low, which can hide that in the temperature.", "An element's sites are numbered as they come in the structure.", "The remaining notes are on the crystal's structure and ground state.", "In our tests on five chlorides and bromides, the gap in r²SCAN with a U was up to 1.5 eV too narrow. We have tested no fluoride, whose gap may be several eV too narrow.", "r²SCAN+U can choose the wrong magnetic order, or give one to a crystal that really has none."], "values": {"neel_temperature_K": 371, "mean_field_temperature_K": 698, "curie_weiss_temperature_K": -731, "model_keeps_the_order": true, "magnon_bandwidth_meV": 102, "fastest_magnon_speed_km_per_s": 27, "slowest_magnon_speed_km_per_s": 14, "mean_spins_with_what_they_induce_μB": {"Co1": 3.0, "Co2": 4.0}, "chief_couplings": [{"pair": "Co2–Co2", "distance_Å": 3.26, "neighbours": 1, "spins": "parallel", "J_meV": -2.4}, {"pair": "Co2–Co2", "distance_Å": 3.32, "neighbours": 2, "spins": "opposed", "J_meV": -68.5}, {"pair": "Co2–Co2", "distance_Å": 3.77, "neighbours": 2, "spins": "opposed", "J_meV": -6.5}, {"pair": "Co1–Co2", "distance_Å": 3.39, "neighbours": 2, "spins": "opposed", "J_meV": -48.8}, {"pair": "Co1–Co2", "distance_Å": 3.62, "neighbours": 2, "spins": "opposed", "J_meV": -1.3}, {"pair": "Co1–Co2", "distance_Å": 3.63, "neighbours": 2, "spins": "opposed", "J_meV": -2.4}, {"pair": "Co1–Co2", "distance_Å": 3.85, "neighbours": 2, "spins": "opposed", "J_meV": -4.5}, {"pair": "Co1–Co2", "distance_Å": 5.33, "neighbours": 2, "spins": "parallel", "J_meV": -1.3}, {"pair": "Co1–Co2", "distance_Å": 5.38, "neighbours": 2, "spins": "parallel", "J_meV": -1.4}]}, "structure": {"cell": {"a": 4.547, "b": 4.616, "c": 10.301, "beta": 115.88}, "sites": [["Co", "2a", 0, 0, 0], ["Co", "4e", 0.2872, 0.0374, 0.3265], ["O", "4e", 0.033, 0.1831, 0.8336], ["F", "4e", 0.3029, 0.6865, -0.0004], ["F", "4e", 0.3832, 0.2262, 0.1692]], "relaxed_in": "r²SCAN+U (U = 2.3 eV on Co)", "starting_structure": "a calculated one from the Materials Project"}, "ground_state": {"method": "r²SCAN+U", "program": "dft", "energy_above_hull_meV_per_atom": 76, "magnetic_order": "antiferromagnetic", "kind_of_order_is_decided_in_this_method": false}, "notes_on_the_results": {"notes": ["They are fitted to E = −Σ J e·e over pairs of unit vectors, so a positive J favours parallel spins. There are 16 couplings, out to 5.4 Å, which take in those of longer bonds. Of the couplings, 7 are too small to tell from none, and taken as none. The fit misses the energies by 0.97 meV per spin, where those energies span 180 meV per spin.", "All of one atom's couplings add up to: Co1 +109, Co2 +202 meV. In such a sum each counts as positive where it favours this order. In the model, parallel spins lie 176 meV per spin above this order, with the structure held.", "In the model this order is stable against every small turn, so no spiral, canting or other order lies lower.", "With the same couplings, quantum spins that all had one S would have mean-field and Curie–Weiss temperatures (S + 1)/S times as large as these classical ones. But the model's moments differ in size, and if the real spins do too, no such factor holds."]}, "run_times": {"this_property": ["r²SCAN+U single point, 21 runs (spin-polarised): from 11 s (18 atoms, 48 k-points) to 2.1 min (36 atoms, 24 k-points) on 16 vCPUs, summing to 12 min.", "r²SCAN+U single point, 3 runs (18 atoms, 48 k-points, spin-polarised): 32 to 49 s each on 4 vCPUs (AMD EPYC), summing to 2.0 min.", "UppASD, classical Heisenberg Monte Carlo temperature scan with the model's ground state and spin waves (6 spins and 34 couplings per cell, supercells of some thousands of spins): 25 s on 16 vCPUs (AMD EPYC).", "Together these used 3.4 vCPU-hours."]}}